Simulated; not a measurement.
{"formula": "BiCoSe", "space_group": "P2_13", "property": "point defect", "of": {"defect": "Br on Se's site"}, "method": {"name": "HSE06 supercell at one k-point, with the atoms held where r²SCAN left them after a search in PBEsol, and corrected for its size", "program": "VASP 6.6.1, with our DFT code for the band gap and the permittivities, and pydefect 0.10.1 for the correction"}, "notes": ["HSE06 may make the gap of a non-magnetic compound of Co far too wide, as it does pyrite's by over 1 eV, so levels may lie nearer one edge or both than is given.", "The remaining notes are on the crystal's structure and ground state.", "Without spin–orbit coupling, the gap in r²SCAN of a compound of Pb, Bi or Po can be far wider than the real one, as it is in PbTe and Bi₂Te₃.", "With spin–orbit coupling a gap in r²SCAN is usually too narrow, so it needn't be nearer the real one than the gap without.", "r²SCAN puts the magnetic metals Cr, Fe and Co too low in energy beside many of their compounds, so this crystal's energy above the hull may be too high."], "caution": "Some of these results are doubtful; see the notes after them.", "values": {"host_band_gap_eV": 0.82, "stable_charges": null, "transition_levels": null}, "structure": {"cell": {"a": 6.133}, "sites": [["Bi", "4a", 0.3658, 0.3658, 0.3658], ["Co", "4a", 0.0172, 0.0172, 0.0172], ["Se", "4a", 0.6257, 0.6257, 0.6257]], "relaxed_in": "r²SCAN", "starting_structure": "a calculated one from the Alexandria database"}, "ground_state": {"method": "r²SCAN", "program": "our DFT code", "energy_above_hull_meV_per_atom": 115, "magnetic_order": "none"}, "notes_on_the_results": {"notes": ["Charges from +1 to −1 were calculated, in a supercell of 48 atoms whose images lie 10.6 Å apart. There, at one mean-value k-point, away from Γ, VASP relaxed ten defect structures with PBEsol, and then, with r²SCAN, the best at each charge that the defect held. A relaxation stops, often at its first step in the second functional, once it is predicted to gain under 4 meV more in the first or 8 meV in the second, and that gain is counted. One that runs out of steps may have up to 50 meV left. The size correction (after Kumagai and Oba) uses a static permittivity of 35, from our DFT code's perturbation theory with r²SCAN. That functional gives this crystal a direct gap of only 0.54 eV, so the permittivity is a rough one, from a coarse k-mesh that avoids the points of high symmetry.", "VASP then ran HSE06 on two of the defect's structures and on the perfect cell, with the atoms held. Those are the states that were stable in r²SCAN or might become so, and the hybrid hasn't tested any other charge. The valence-band top is the perfect cell's highest level, moved by r²SCAN's step from its k-point to the true top, and the gap of 0.8 eV is HSE06's by our DFT code. These values leave out spin–orbit coupling, which narrows the ground state's gap by 0.11 eV.", "The defect seems to be neutral at every Fermi level, with no level found in the gap. No positive state was found to be stable in the gap. No negative state was found to be stable in the gap.", "Counting from the valence-band top, the study from r²SCAN's energies, in the same gap, has (+1/0) shallow, about 0.035 eV from the conduction-band bottom by a hydrogen-like model.", "At a charge of 0, with one unpaired electron, it has 3 Co at 2.49 to 2.54 Å and 1 Bi at 2.93 Å, where Se had 3 Co at 2.45 Å and 1 Bi at 2.76 Å.", "At a charge of 0 the host's own atoms have taken moments in the hybrid, which the runs without spin lack. That can make it far too stable, so these levels and energies can't be trusted. At a charge of −1 the extra electrons spread widely from each of the search's usual starting structures that settled in PBEsol, whose conduction band lies too low. So four distorted starting structures were relaxed again at a k-point where that band lies 0.12 eV higher. None gave a settled structure with those electrons localised in the gap. A DX centre isn't ruled out.", "In our runs such a defect very seldom keeps an odd electron at every Fermi level, so another stable charge and its level may well have been missed. Only the nearest neighbours are listed, so longer bonds may be left out.", "The remaining notes are on the crystal's structure and ground state.", "Learned potentials relaxed some other structures of this formula and put them higher, and DFT didn't calculate them, so one may still be lower."], "on_the_method": {"known_error": "Twenty donors' levels were 0.13 eV from measured ones on average, but the eight deeper than 0.1 eV were 0.3 off and the worst 1.2."}}, "run_times": {"this_property": ["Our DFT code, HSE06 single point with band energies (12 atoms, 54 k-points, bands at 3 k-points): 2.3 min on 16 vCPUs (Intel Xeon).", "Our DFT code, HSE06 single point (12 atoms, 54 k-points): 58 s on 16 vCPUs (Intel Xeon).", "Our DFT code, r²SCAN single point with band energies (12 atoms, 5×5×5 k-mesh, bands at 4 k-points): 24 s on 4 vCPUs (Intel Xeon).", "Our DFT code, r²SCAN DFPT permittivity and Born charges with their ground state (12 atoms, 32 k-points): 28 min on 4 vCPUs (Intel Xeon).", "Our DFT code, r²SCAN DFPT Γ-point phonons with their ground state (12 atoms, 32 k-points): 23 min on 16 vCPUs (Intel Xeon).", "pydefect, finite-size charge corrections, 10 runs: 2 to 3 s each on 4 vCPUs (AMD EPYC), summing to 27 s.", "Its runs, timed or not, include those on the perfect crystal, and the semilocal search for the defect's structures."]}}